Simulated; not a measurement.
{"series": "Guests put into the same voids of amorphous TaC, in which only the guest changes", "guest": "Ir", "host": "amorphous TaC", "what": "One extra Ir atom, put in turn into each cell's roomiest void and the roomiest that lies 4.5 Å or more from that, and the lowest way that was found out of the place in which it comes to rest. That can be the site of a host atom, which it has pushed away. These are single hops, often uphill or with neighbours moving too, and not a path across the film.", "method": "Plane-wave PAW DFT in our DFT code, in neutral cells at the host's own lattice, with a Gaussian smearing of 0.1 eV and no vibrational terms. r²SCAN relaxed the atoms to about 0.025 eV/Å, and ran climbing-image elastic bands to 0.06, at the one k-point (¼, ¼, ¼) and without the program's default test that a top has only one unstable direction. Its energies are single points with a search for lower electronic states, on a shifted 2×2×2 mesh, with a smooth cutoff centred on 570 eV, and are extrapolated to no smearing. PBEsol and RPBE have the same structures, scaled to the host's volume in that functional, with no relaxation or search of their own, so a very low barrier can come out negative. They start from r²SCAN's state, or for a foreign guest from V to Ni afresh, with a moment on it.", "search": "The learned potential PET-MAD-S 1.6 let the guest fall, up to six times, to any lower state that it found within 2 Å or behind a barrier under 0.3 eV. It then pulled it in up to 16 directions until it rested in a well 2 Å or more away, and relaxed up to six of those paths. r²SCAN ran up to four of the lowest. From r²SCAN's start, another learned potential then made bands to up to 32 points around the guest, and r²SCAN ran up to three of the lowest. Where r²SCAN met a lower start, both searches proposed again from there, for up to six rounds in all. r²SCAN's lowest band from the last start that moves the guest 1.8 Å or more is given, with any that ends in a well preferred. In 1 of the voids a like guest's result pointed to a much lower path or site, so its path, or its whole structure with this guest in its place, was tried too, with more rounds from any lower start. ", "definitions": "The solution energy is the cell's with the guest, less the host's and that of an atom of the guest's element. Where the host relaxed to a lower state once the guest was taken out, that state is the reference (host_settled_by_eV). The barrier is the path's top over its start, and the top over the element is the sum of those two. Any settling of the glass along the path counts in its top and end. An element's reference is its crystal, relaxed in each functional: face-centred cubic Ir. A rate is (kT/h) exp(−barrier/kT), with that prefactor assumed, for a guest that is already at the start. It ignores the hop back, and so is no rate of diffusion. Neighbours lie within 0.45 Å of the sum of the two covalent radii. Charges and volumes are Bader's, and are null where the program warned of unstable basins at or beside the guest, and for Be, whose charges proved erratic. Moments are Hirshfeld's, and in a host that is otherwise no magnet a small one on the cell alone may be an artefact. atoms_near lists those within 3.6 Å of the guest, by their x, y and z from it in Å. band is at the one k-point, and gives each image's distance of the guest from its start in Å, and its energy in eV. Of the other bands, an unfinished one was usually stopped as too high, so its top is no saddle, and one to no well ends under 0.05 eV below its top. band's_warnings are the program's own codes. estimated_change_at_a_relaxed_volume_eV comes from the pressures and the bulk modulus, and isn't included in any value.", "lab_check": "This missed its check. It rests on three loose measurements of Cu's activation energy, with a mark of 25% on average. The last probably includes the energy of solution, and our mean top over the element is 58% under it. We found no value that we could use for amorphous Ta–N, Ta–Si–N, Ti–Si–N, W–N or a carbide. In 32 scored cases in metallic glasses the same barrier was on average 53% off, and too low in all. So these single hops' barriers and rates shouldn't be taken for those of long-range diffusion. No solution energy was checked.", "known_errors": "Sites differ, so in nitrides and carbides a case's mean solution energy has a standard error of about 0.24 eV (34% of its typical size), and its mean barrier one of 0.23 eV (18%). In other hosts those are 0.16 eV (26%) and 0.18 eV (16%). A missed path leaves a barrier too high, and a missed site leaves a solution energy too high and usually its barrier too low. A settling of the glass that no run exposed counts as binding, and leaves a solution energy too low. The later rounds of the search lowered the first round's top by over 0.1 eV in 161 of 791 voids. In 5% of hops the motion across the top is chiefly the host's, so the barrier of the guest's own step may differ. In 15 cases, a search twice as hard from another seed moved 90 solution energies by a mean of 0.24 eV (31% of their mean size): 22 down and 14 up by over 0.1 eV, and at worst by 2.0. It moved 88 barriers by a mean of 0.29 eV (22% of their mean size): 22 down and 24 up by over 0.1 eV, and at worst by 2.5. It moved those 15 cases' mean barriers by a mean of 0.16 eV (12% of their mean size). Going from the one k-point to the mesh moved 1309 barriers of voids and vacancies by a mean of 0.05 eV (5% of their mean size), and a 3×3×3 mesh then moved 16 voids' barriers by a mean of 0.02 eV (1% of their mean size). VASP's r²SCAN, on the same structures, differed from 23 barriers by a mean of 0.005 eV (0.5% of their mean size). The test of a top's order left 13 voids' barriers unchanged, 12 of them in metallic glasses. Three more, in trial cells of nitrides, gave no comparison, as the repeat found a lower start. No larger cell was tried.", "the_host": {"cells": "3 periodic cells with no surface, chosen from four or five for a low energy and no strong Bragg peak, though so small a cell can be partly ordered or demixed. Learned potentials quenched them from the melt (NEP89, under 1 GPa, at about 800 K/ps; PET-MAD-S 1.6 at about 400 K/ps). The learned PET-MAD-S 1.6 annealed each briefly and kept whichever of 440 or more local disturbances, swaps of unlike atoms among them, lowered it, and r²SCAN relaxed it to about zero stress. Such a glass can still settle further, and a deposited film can be more porous, less pure or crystalline.", "atoms_in_a_cell": {"C": 56, "Ta": 56}, "in_r²SCAN_without_spin": {"density_g_cm3": 13.17, "one_cell's_rough_bulk_modulus_GPa": 240, "states_at_the_Fermi_level_per_eV_and_atom": 0.29, "mean_Bader_charges_e": {"C": -1.66, "Ta": 1.66}}}, "over_the_voids": {"solution_energy_eV": {"count": 6, "mean": {"r²SCAN": -0.74, "PBEsol": -1.1, "RPBE": -0.68}, "r²SCAN's_range": [-0.08], "r²SCAN's_standard_error": 0.2, "methods'_agreement_beyond_0.05_eV": {"on_each_member's_sign": {"agree": 6, "disagree": 0}, "on_each_pair's_order": {"agree": 13, "disagree": 0, "too_close_to_tell": 2}}}, "barrier_eV": {"count": 6, "mean": {"r²SCAN": 1.94, "PBEsol": 1.99, "RPBE": 1.8}, "r²SCAN's_range": [2.63], "r²SCAN's_standard_error": 0.28, "methods'_agreement_beyond_0.05_eV": {"on_each_member's_sign": {"agree": 6, "disagree": 0}, "on_each_pair's_order": {"agree": 13, "disagree": 1, "too_close_to_tell": 1}}}, "top_over_the_element_eV": {"count": 6, "mean": {"r²SCAN": 1.19, "PBEsol": 0.89, "RPBE": 1.12}, "r²SCAN's_range": [0.3, 1.96], "r²SCAN's_standard_error": 0.27, "methods'_agreement_beyond_0.05_eV": {"on_each_member's_sign": {"agree": 6, "disagree": 0}, "on_each_pair's_order": {"agree": 14, "disagree": 1}}}}, "voids": [{"cell": 1, "doubts": ["Some of these results are doubtful; see the notes after them."], "solution_energy_eV": {"r²SCAN": -0.86, "PBEsol": -1.06, "RPBE": -0.75}, "barrier_eV": {"r²SCAN": 1.16, "PBEsol": 1.4, "RPBE": 1.13}, "top_over_the_element_eV": {"r²SCAN": 0.3, "PBEsol": 0.34, "RPBE": 0.38}, "end_over_start_eV": {"r²SCAN": 0.69, "PBEsol": 1.19, "RPBE": 0.81}, "log10_of_the_hop's_rate_per_s": {"100 °C": {"r²SCAN": -2.7, "PBEsol": -6.0, "RPBE": -2.3, "spread": 3.7}, "400 °C": {"r²SCAN": 4.5, "PBEsol": 2.7, "RPBE": 4.7, "spread": 2.0}}, "host_settled_by_eV": {"r²SCAN": 0.78}, "in_r²SCAN": {"start's_distance_from_the_void_Å": 0.5, "at_the_start": {"neighbours": {"C": {"count": 2, "shortest_Å": 2.22, "mean_Å": 2.26}, "Ta": {"count": 8, "shortest_Å": 2.57, "mean_Å": 2.91}}, "charge_e": -1.05, "volume_Å³": 21.3, "moment_μB": 0.0}, "host_atoms_displaced_over_1_Å_at_the_start": {"C": 2}, "rise_in_the_cell's_pressure_on_insertion_GPa": 0.24, "estimated_change_at_a_relaxed_volume_eV": {"solution_energy": -0.01, "barrier": -0.09}, "at_the_top": {"neighbours": {"C": {"count": 2, "shortest_Å": 2.18, "mean_Å": 2.3}, "Ta": {"count": 9, "shortest_Å": 2.49, "mean_Å": 2.99}}, "charge_e": -0.93, "volume_Å³": 20.9, "moment_μB": 0.0, "atoms_near": "C 1.90 0.78 0.74; C -2.01 -0.43 -1.28; Ta -1.56 -1.91 0.33; Ta 0.52 1.56 2.20; Ta 1.37 2.31 -0.75; Ta -0.43 0.05 -2.76; C 0.42 -2.38 1.40; Ta -1.67 2.13 -0.85; Ta 2.18 -1.00 1.96; C -0.31 3.04 0.51; C -0.09 2.07 -2.33; Ta 1.15 -2.84 -0.65; Ta 3.44 -0.13 -0.52; Ta -0.47 -1.51 3.12; C 2.70 1.03 -2.06"}, "moving_most_across_the_top": "the guest", "at_the_end": {"neighbours": {"C": {"count": 2, "shortest_Å": 2.21, "mean_Å": 2.4}, "Ta": {"count": 7, "shortest_Å": 2.49, "mean_Å": 2.85}}, "charge_e": -1.11, "volume_Å³": 21.8, "moment_μB": 0.0}, "jump_Å": 3.93, "neighbours_left_behind": 9, "other_atoms_that_moved_over_1_Å": ["Ta 1.2"], "band": [[0.0, 0.0], [0.2, 0.27], [0.8, 0.65], [1.5, 0.31], [1.4, 0.41], [1.5, 0.33], [1.6, 0.67], [2.2], [3.1, 1.37], [3.8, 1.02], [3.9, 1.1]], "band's_warnings": ["neb_end_point"], "other_bands'_tops_eV": ["1.59", "1.59", "4.06 (unfinished)"], "proposed_paths_that_gave_no_band": 1, "moved_with_spin": false, "rise_in_the_cell's_pressure_from_start_to_top_GPa": 1.32}, "notes_on_the_results": {"doubts": ["The host settled by 0.8 eV around this guest, so its cell is no longer quite the one that other guests met."]}}, {"cell": 1, "took_the_site_of_a_host_atom": "Ta", "doubts": ["Some of these results are doubtful; see the notes after them."], "solution_energy_eV": {"PBEsol": -0.83, "RPBE": -0.45}, "barrier_eV": {"PBEsol": 1.03, "RPBE": 1.03}, "top_over_the_element_eV": {"PBEsol": 0.2}, "end_over_start_eV": {"PBEsol": 0.44}, "log10_of_the_hop's_rate_per_s": {"100 °C": {"r²SCAN": -2.1, "PBEsol": -1.0, "RPBE": -1.0, "spread": 1.1}, "400 °C": {"r²SCAN": 4.8, "PBEsol": 5.5, "RPBE": 5.4, "spread": 0.7}}, "host_settled_by_eV": {"r²SCAN": 0.93}, "in_r²SCAN": {"start's_distance_from_the_void_Å": 2.6, "at_the_start": {"neighbours": {"C": {"count": 3, "shortest_Å": 1.96, "mean_Å": 2.07}, "Ta": {"count": 8, "shortest_Å": 2.58, "mean_Å": 2.96}}, "charge_e": -0.4, "volume_Å³": 18.1, "moment_μB": 0.0, "atoms_near": "C 0.51 -1.27 1.40; C 1.44 -0.21 -1.49; C -1.97 0.40 0.79; Ta 1.76 1.88 0.01; C -2.61 -0.54 -0.07; Ta 2.26 -1.64 0.07; Ta -1.08 2.28 1.26; Ta -2.23 1.46 -1.20; Ta -1.69 -1.39 -2.03; Ta 1.72 0.27 2.56; C 0.93 2.37 1.93; Ta -0.96 -0.83 2.95; Ta 0.81 1.29 -2.94; C -1.36 0.63 -3.01"}, "host_atoms_displaced_over_1_Å_at_the_start": {"C": 2, "Ta": 1}, "rise_in_the_cell's_pressure_on_insertion_GPa": 0.25, "estimated_change_at_a_relaxed_volume_eV": {"solution_energy": -0.01, "barrier": -0.03}, "at_the_top": {"neighbours": {"C": {"count": 5, "shortest_Å": 2.04, "mean_Å": 2.27}, "Ta": {"count": 7, "shortest_Å": 2.63, "mean_Å": 3.05}}, "charge_e": -0.07, "volume_Å³": 17.7, "moment_μB": 0.0, "atoms_near": "C 1.34 0.49 1.46; C -1.86 1.04 -0.18; C -1.25 -1.71 -0.91; C -1.14 2.02 0.56; C 1.74 1.17 -1.33; Ta -1.32 0.23 -2.27; Ta -2.45 -1.06 0.68; Ta 2.81 -0.33 0.16; Ta -0.27 0.79 2.95; Ta 1.71 -0.54 -2.71; C -2.16 -0.08 2.49; Ta 1.99 2.63 0.26; C 2.63 -1.83 -1.20; Ta 1.74 -1.31 2.76; C 0.52 -2.94 1.91"}, "moving_most_across_the_top": "the guest", "at_the_end": {"neighbours": {"C": {"count": 3, "shortest_Å": 2.1, "mean_Å": 2.17}, "Ta": {"count": 8, "shortest_Å": 2.7, "mean_Å": 2.94}}, "charge_e": -0.29, "volume_Å³": 17.8, "moment_μB": 0.0}, "jump_Å": 2.58, "neighbours_left_behind": 8, "other_atoms_that_moved_over_1_Å": [], "band": [[0.0, 0.0], [0.1, 0.28], [0.5, 0.46], [0.8, 0.82], [1.5, 1.16], [2.1, 0.81], [2.4, 0.93], [2.6, 0.75], [2.6, 0.6]], "other_bands'_tops_eV": ["1.17", "2.50 (unfinished)", "2.51 (unfinished)"], "moved_with_spin": false, "rise_in_the_cell's_pressure_from_start_to_top_GPa": 0.7}, "notes_on_the_results": {"doubts": ["The host settled by 0.9 eV around this guest, so its cell is no longer quite the one that other guests met."]}}, {"cell": 2, "doubts": ["Some of these results are doubtful; see the notes after them."], "solution_energy_eV": {"r²SCAN": -0.08, "RPBE": -0.11}, "barrier_eV": {"r²SCAN": 1.85, "PBEsol": 1.85, "RPBE": 1.83}, "top_over_the_element_eV": {"r²SCAN": 1.77, "PBEsol": 1.28, "RPBE": 1.72}, "end_over_start_eV": {"r²SCAN": -0.79, "PBEsol": -0.77, "RPBE": -0.79}, "log10_of_the_hop's_rate_per_s": {"100 °C": {"r²SCAN": -12.2, "PBEsol": -12.1, "RPBE": -11.8, "spread": 0.4}, "400 °C": {"r²SCAN": -0.7, "PBEsol": -0.7, "RPBE": -0.5, "spread": 0.2}}, "in_r²SCAN": {"start's_distance_from_the_void_Å": 0.7, "at_the_start": {"neighbours": {"C": {"count": 4, "shortest_Å": 2.12, "mean_Å": 2.19}, "Ta": {"count": 9, "shortest_Å": 2.64, "mean_Å": 2.86}}, "charge_e": -0.31, "volume_Å³": 16.0, "moment_μB": 0.0}, "host_atoms_displaced_over_1_Å_at_the_start": {}, "rise_in_the_cell's_pressure_on_insertion_GPa": 0.85, "estimated_change_at_a_relaxed_volume_eV": {"solution_energy": -0.01, "barrier": 0.0}, "at_the_top": {"neighbours": {"C": {"count": 4, "shortest_Å": 2.1, "mean_Å": 2.15}, "Ta": {"count": 9, "shortest_Å": 2.64, "mean_Å": 2.86}}, "charge_e": -0.32, "volume_Å³": 15.7, "moment_μB": 0.0}, "moving_most_across_the_top": "Ta, 2.6 Å from the guest", "at_the_end": {"neighbours": {"C": {"count": 4, "shortest_Å": 2.03, "mean_Å": 2.09}, "Ta": {"count": 9, "shortest_Å": 2.6, "mean_Å": 2.92}}, "charge_e": -0.23, "volume_Å³": 16.2, "moment_μB": 0.0}, "jump_Å": 3.12, "neighbours_left_behind": 10, "other_atoms_that_moved_over_1_Å": ["Ta 2.5", "C 1.4", "C 1.2"], "band": [[0.0, 0.0], [0.1, 0.23], [0.1, 1.86], [0.3, 0.57], [1.3, 0.45], [2.7, -0.1], [3.1, -0.76]], "band's_warnings": ["neb_end_point"], "other_bands'_tops_eV": ["2.02", "3.05", "3.13", "3.10 (unfinished)"], "moved_with_spin": false, "rise_in_the_cell's_pressure_from_start_to_top_GPa": 0.11}, "notes_on_the_results": {"doubts": ["The motion across the top is chiefly that of other atoms, so the barrier of the hopping atom's own step may differ."]}}, {"cell": 2, "solution_energy_eV": {"r²SCAN": -0.87, "PBEsol": -1.25, "RPBE": -0.87}, "barrier_eV": {"r²SCAN": 2.32, "PBEsol": 2.29, "RPBE": 2.11}, "top_over_the_element_eV": {"r²SCAN": 1.45, "PBEsol": 1.04, "RPBE": 1.25}, "end_over_start_eV": {"r²SCAN": 2.19, "PBEsol": 2.06, "RPBE": 1.99}, "log10_of_the_hop's_rate_per_s": {"100 °C": {"r²SCAN": -18.4, "PBEsol": -18.0, "RPBE": -15.7, "spread": 2.7}, "400 °C": {"r²SCAN": -4.2, "PBEsol": -4.0, "RPBE": -2.7, "spread": 1.5}}, "in_r²SCAN": {"start's_distance_from_the_void_Å": 2.5, "at_the_start": {"neighbours": {"C": {"count": 4, "shortest_Å": 2.09, "mean_Å": 2.18}, "Ta": {"count": 9, "shortest_Å": 2.63, "mean_Å": 2.88}}, "charge_e": -0.47, "volume_Å³": 16.8, "moment_μB": 0.0}, "host_atoms_displaced_over_1_Å_at_the_start": {}, "rise_in_the_cell's_pressure_on_insertion_GPa": 1.22, "estimated_change_at_a_relaxed_volume_eV": {"solution_energy": -0.02, "barrier": -0.04}, "at_the_top": {"neighbours": {"C": {"count": 2, "shortest_Å": 2.13, "mean_Å": 2.37}, "Ta": {"count": 8, "shortest_Å": 2.64, "mean_Å": 2.91}}, "charge_e": -0.8, "volume_Å³": 20.8, "moment_μB": 0.0, "atoms_near": "C -0.87 -0.98 1.68; C -0.75 1.99 1.51; Ta 2.62 -0.25 -0.22; Ta 0.48 1.41 -2.24; Ta -2.50 0.48 1.20; Ta -0.07 0.61 2.82; C -0.89 -0.11 -2.76; Ta -1.34 -2.54 0.41; Ta 1.05 -2.03 1.79; C 2.04 -0.17 2.15; C -0.58 -2.62 -1.56; Ta 0.82 -1.44 -2.75; Ta -1.29 2.94 -0.24; C 2.25 0.19 -2.32; C -2.99 -1.34 -0.29; C -2.96 1.73 -0.58; C 0.68 3.23 -1.30; Ta -2.26 -1.62 -2.24"}, "moving_most_across_the_top": "the guest", "at_the_end": {"neighbours": {"C": {"count": 2, "shortest_Å": 2.12, "mean_Å": 2.29}, "Ta": {"count": 10, "shortest_Å": 2.68, "mean_Å": 3.01}}, "charge_e": -0.74, "volume_Å³": 20.5, "moment_μB": 0.0}, "jump_Å": 3.41, "neighbours_left_behind": 9, "other_atoms_that_moved_over_1_Å": ["C 2.5", "C 1.9", "C 1.1"], "band": [[0.0, 0.0], [0.2, 0.03], [0.5, 1.18], [0.4, 1.55], [0.2, 1.09], [0.4, 1.47], [0.9, 1.66], [1.6, 1.5], [2.5, 1.98], [3.1, 2.43], [3.4, 2.35]], "band's_warnings": ["neb_end_point"], "other_bands'_tops_eV": ["2.93", "3.28 (unfinished)", "4.05 (unfinished)", "4.07 (unfinished)"], "moved_with_spin": false, "rise_in_the_cell's_pressure_from_start_to_top_GPa": 0.72}}, {"cell": 3, "doubts": ["Some of these results are doubtful; see the notes after them."], "solution_energy_eV": {"PBEsol": -2.1, "RPBE": -1.47}, "barrier_eV": {"r²SCAN": 2.63, "PBEsol": 2.66, "RPBE": 2.38}, "top_over_the_element_eV": {"PBEsol": 0.56, "RPBE": 0.91}, "end_over_start_eV": {"r²SCAN": 0.83, "PBEsol": 0.78, "RPBE": 0.64}, "log10_of_the_hop's_rate_per_s": {"100 °C": {"r²SCAN": -22.6, "PBEsol": -23.0, "RPBE": -19.2, "spread": 3.8}, "400 °C": {"r²SCAN": -6.5, "PBEsol": -6.7, "RPBE": -4.6, "spread": 2.1}}, "host_settled_by_eV": {"r²SCAN": 0.54}, "in_r²SCAN": {"start's_distance_from_the_void_Å": 0.3, "at_the_start": {"neighbours": {"C": {"count": 4, "shortest_Å": 2.07, "mean_Å": 2.13}, "Ta": {"count": 9, "shortest_Å": 2.85, "mean_Å": 3.08}}, "charge_e": -0.21, "volume_Å³": 17.7, "moment_μB": 0.0, "atoms_near": "C -1.86 -0.09 -0.91; C 1.06 -1.31 1.29; C -1.03 0.62 1.75; C 1.78 0.92 -0.86; Ta 0.74 -2.73 -0.33; Ta 1.06 0.30 2.71; Ta -2.25 -1.82 0.48; Ta 2.86 -0.58 0.28; Ta -0.66 2.73 1.16; C -1.93 -0.25 2.36; Ta -1.36 1.38 -2.42; Ta 1.67 -0.32 -2.65; C -3.21 0.31 -0.51; Ta -1.57 -1.56 -2.49; C -2.12 2.63 -0.33; Ta 2.35 2.50 0.54; C 2.45 -2.13 -1.36; C -0.18 -0.25 -3.54"}, "host_atoms_displaced_over_1_Å_at_the_start": {"C": 3, "Ta": 2}, "rise_in_the_cell's_pressure_on_insertion_GPa": -0.49, "estimated_change_at_a_relaxed_volume_eV": {"solution_energy": 0.0, "barrier": -0.06}, "at_the_top": {"neighbours": {"C": {"count": 5, "shortest_Å": 1.94, "mean_Å": 2.31}, "Ta": {"count": 6, "shortest_Å": 2.53, "mean_Å": 3.05}}, "charge_e": -0.06, "volume_Å³": 18.5, "moment_μB": 0.0}, "moving_most_across_the_top": "the guest", "at_the_end": {"neighbours": {"C": {"count": 3, "shortest_Å": 1.97, "mean_Å": 2.03}, "Ta": {"count": 8, "shortest_Å": 2.76, "mean_Å": 3.06}}, "charge_e": -0.19, "volume_Å³": 18.0, "moment_μB": 0.0}, "jump_Å": 2.61, "neighbours_left_behind": 9, "other_atoms_that_moved_over_1_Å": ["Ta 2.3", "C 2.3"], "band": [[0.0, 0.0], [0.1, 0.09], [0.2, -0.02], [0.6, 1.16], [0.5, 0.98], [0.2, 0.46], [0.1, 0.72], [1.2, 2.85], [2.3, 1.49], [3.1, 1.16], [2.6, 1.15]], "band's_warnings": ["neb_end_point"], "other_bands'_tops_eV": ["3.09 (to no well)", "3.26 (unfinished)", "3.29 (unfinished)", "3.40 (unfinished)", "3.40 (unfinished)"], "moved_with_spin": false, "rise_in_the_cell's_pressure_from_start_to_top_GPa": 1.8}, "notes_on_the_results": {"doubts": ["The host settled by 0.5 eV around this guest, so its cell is no longer quite the one that other guests met."]}}, {"cell": 3, "solution_energy_eV": {"r²SCAN": -0.59, "PBEsol": -0.81, "RPBE": -0.46}, "barrier_eV": {"r²SCAN": 2.55, "PBEsol": 2.74, "RPBE": 2.33}, "top_over_the_element_eV": {"r²SCAN": 1.96, "PBEsol": 1.93, "RPBE": 1.87}, "end_over_start_eV": {"r²SCAN": 2.05, "PBEsol": 2.13, "RPBE": 1.91}, "log10_of_the_hop's_rate_per_s": {"100 °C": {"r²SCAN": -21.6, "PBEsol": -24.1, "RPBE": -18.6, "spread": 5.5}, "400 °C": {"r²SCAN": -6.0, "PBEsol": -7.3, "RPBE": -4.3, "spread": 3.0}}, "in_r²SCAN": {"start's_distance_from_the_void_Å": 0.6, "at_the_start": {"neighbours": {"C": {"count": 4, "shortest_Å": 2.14, "mean_Å": 2.18}, "Ta": {"count": 8, "shortest_Å": 2.66, "mean_Å": 2.94}}, "charge_e": -0.49, "volume_Å³": 17.2, "moment_μB": 0.0}, "host_atoms_displaced_over_1_Å_at_the_start": {}, "rise_in_the_cell's_pressure_on_insertion_GPa": 1.02, "estimated_change_at_a_relaxed_volume_eV": {"solution_energy": -0.02, "barrier": -0.2}, "at_the_top": {"neighbours": {"C": {"count": 4, "shortest_Å": 2.03, "mean_Å": 2.06}, "Ta": {"count": 10, "shortest_Å": 2.56, "mean_Å": 3.18}}, "charge_e": -0.3, "volume_Å³": 19.0, "moment_μB": 0.0}, "moving_most_across_the_top": "the guest", "at_the_end": {"neighbours": {"C": {"count": 5, "shortest_Å": 2.06, "mean_Å": 2.15}, "Ta": {"count": 6, "shortest_Å": 2.51, "mean_Å": 2.78}}, "charge_e": -0.37, "volume_Å³": 16.3, "moment_μB": 0.0}, "jump_Å": 2.5, "neighbours_left_behind": 7, "other_atoms_that_moved_over_1_Å": ["C 1.0"], "band": [[0.0, 0.0], [0.1, 0.95], [0.3, 1.86], [0.9, 2.35], [1.6, 2.52], [2.0, 2.37], [2.5, 2.01]], "other_bands'_tops_eV": ["2.52", "3.72 (unfinished)", "4.66 (unfinished)"], "moved_with_spin": false, "rise_in_the_cell's_pressure_from_start_to_top_GPa": 2.37}}], "run_times": ["a search for paths on the learned potential PET-MAD-S 1.6 (113 atoms): 4,580 s on 16 vCPUs (AMD EPYC).", "r²SCAN relaxations and elastic bands in our DFT code, for a guest in a void, 16 runs (113 atoms): 47 to 178 s each on one H200.", "searches for saddles and their ends with a learned potential, and not DFT, 7 runs (113 atoms): 39 to 118 s each on one shared H100.", "a search for paths on the learned potential PET-MAD-S 1.6, 3 runs (113 atoms): 2,362 to 3,240 s each on 4 vCPUs (AMD EPYC).", "searches for lower electronic states, and single points in r²SCAN, PBEsol and RPBE, in our DFT code, 8 runs (112 to 113 atoms): 40 to 123 s each on one H200.", "r²SCAN relaxations and elastic bands in our DFT code, for a guest in a void (113 atoms): 49 s on one H100.", "searches for lower electronic states, and single points in r²SCAN, PBEsol and RPBE, in our DFT code (113 atoms): 110 s on one H100.", "r²SCAN relaxation of an element's crystal in our DFT code (1 atoms): 9 s on 8 vCPUs (AMD EPYC).", "PBEsol relaxation of an element's crystal in our DFT code (1 atoms): 7 s on 8 vCPUs (AMD EPYC).", "RPBE relaxation of an element's crystal in our DFT code (1 atoms): 7 s on 8 vCPUs (AMD EPYC).", "searches for lower electronic states, and single points in r²SCAN, PBEsol and RPBE, in our DFT code, 3 runs (112 atoms): 1,228 to 1,311 s each on 16 vCPUs (AMD EPYC)."]}